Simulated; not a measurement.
{"formula": "LiBC", "space_group": "P6_3/mmc", "property": "thermal expansion", "method": {"name": "the quasi-harmonic approximation to first order (Grüneisen's relation), by finite displacements in r²SCAN", "program": "The DFT code for the forces and stresses, with our own scripts for the phonons and their sums", "known_error": "In our test of r²SCAN on 31 insulators without moments, mostly simple and all bonded in three dimensions, the mean coefficient near 300 K was typically 9% from the measured one, and nine in ten were within 20%, while the seven whose axes were compared, all uniaxial, were typically 1 × 10⁻⁶/K off along an axis and 4 at worst, which a crystal that expands more may exceed."}, "notes": ["The phonons are frozen waves at 4 special wavevectors, in supercells of up to 24 atoms, with the crystal pulled and pushed by up to 0.8%.", "The modes and the stiffness are kept as at 0 K, so above 300 K a real crystal's coefficient usually rises further than these do.", "The full quasi-harmonic approximation, which lets the crystal soften as it swells and here, as a simplification, takes each frequency as a straight line in the strain, tends to overshoot in insulators.", "The listed modes are at the volume of 0 K, and their Grüneisen parameters are for pressure from all sides. A single mode's is less sure than a group's, above all at a low frequency.", "Left out are defects, melting and other changes of phase, and any anharmonicity beyond the modes' shift with strain.", "A mean coefficient is over the directions, and at one temperature unless a range is named. The bulk moduli are Reuss's bound. Those at 0 and 300 K are the static lattice's at those temperatures' volumes, so they have only the softening that comes from swelling. The modes are grouped by frequency, and their Grüneisen parameters are weighted by heat capacity. Those, the thermal pressures and any compliances are at the volume of 0 K with zero-point motion, and the mean coefficient is the thermal pressure over three times the modulus there.", "Wavevectors q are in the reciprocal axes of the conventional cell."], "caution": "Some of these results are doubtful; see the notes after them.", "values": {"mean_linear_expansion_at_300_K_1e-6_per_K": 9.4, "expansion_by_axis_at_300_K_1e-6_per_K": {"a": 2.6, "b": 2.6, "c": 23}, "thermal_pressure_by_axis_at_300_K_MPa_per_K": {"a": 1.7, "b": 1.7, "c": 4.4}, "compliances_at_0_K_per_TPa": {"S11 + S12": 1.37, "S13": 0.06, "S33": 5.14}, "mean_linear_expansion_by_temperature_1e-6_per_K": {"100 K": 2.1, "200 K": 6.7, "300 K": 9.4, "400 K": 11.0, "500 K": 12.0, "700 K": 13.1, "1000 K": null, "1300 K": null}, "mean_linear_expansion_from_300_to_1000_K_1e-6_per_K": null, "fully_quasi_harmonic_expansion_at_300_K_1e-6_per_K": 9.8, "mean_gruneisen_parameter_at_300_K": 1.22, "mean_frequency_by_third_of_the_modes_cm-1": {"lowest": 325, "middle": 549, "highest": 1008}, "gruneisen_parameter_by_third_of_the_modes": {"lowest": 1.8, "middle": 0.7, "highest": 0.6}, "part_of_mean_expansion_by_third_of_the_modes_1e-6_per_K": {"lowest": 6.9, "middle": 1.9, "highest": 0.6}, "thermal_pressure_at_300_K_MPa_per_K": 3.5, "zero_point_swelling_percent_of_volume": 1.59, "volume_at_300_K_Å3_per_atom": 7.74, "density_at_300_K_g_per_cm3": 2.13, "static_bulk_modulus_GPa": 129, "bulk_modulus_at_0_K_GPa": 124, "bulk_modulus_at_300_K_GPa": 122, "heat_capacity_at_constant_pressure_at_300_K_J_per_K_mol_atoms": 13.4, "specific_heat_at_300_K_J_per_g_K": 1.35, "calculated_wavevectors": [{"at": "q = (0, 0, 1/4)", "percent_of_zone": 6.2, "modes_as_cm-1_and_gruneisen_parameter": [[58, 2.0], [58, 2.0], [110, 1.5], [155, 2.0], [155, 2.0], [276, 1.55], [311, 2.01], [311, 2.01], [344, 1.99], [344, 1.99], [519, 1.35], [526, 1.38], [837, 0.26], [838, 0.28], [1160, 0.65], [1160, 0.65], [1165, 0.66], [1165, 0.66]]}, {"at": "q = (1/4, 0, 1/4)", "percent_of_zone": 37.5, "modes_as_cm-1_and_gruneisen_parameter": [[208, 1.2], [291, 0.82], [297, 1.26], [322, 1.61], [372, 2.64], [380, 2.36], [400, 1.37], [402, 1.21], [416, 0.66], [435, 0.89], [624, 0.71], [631, 0.75], [800, 0.22], [805, 0.28], [1081, 0.72], [1082, 0.73], [1199, 0.58], [1217, 0.61]]}, {"at": "q = (1/2, 0, 1/4)", "percent_of_zone": 18.8, "modes_as_cm-1_and_gruneisen_parameter": [[329, 2.97], [341, 2.93], [344, 1.45], [352, 1.51], [411, 0.63], [415, 0.87], [444, 0.28], [457, 0.73], [531, 0.31], [535, 0.35], [700, 0.27], [717, 0.42], [990, 0.75], [996, 0.76], [1015, 0.83], [1016, 0.83], [1047, 0.48], [1051, 0.49]]}, {"at": "q = (1/4, 1/4, 1/4)", "percent_of_zone": 37.5, "modes_as_cm-1_and_gruneisen_parameter": [[312, 1.32], [340, 2.87], [345, 2.76], [362, 1.1], [394, 0.86], [413, 0.89], [423, 0.77], [438, 0.85], [701, 0.42], [702, 0.44], [721, 0.29], [727, 0.35], [825, 0.66], [825, 0.64], [1009, 0.85], [1016, 0.85], [1074, 0.61], [1080, 0.64]]}]}, "structure": {"cell": {"a": 2.74, "c": 7.003}, "sites": [["Li", "2a", 0, 0, 0], ["B", "2c", "1/3", "2/3", 0.25], ["C", "2d", "1/3", "2/3", 0.75]], "relaxed_in": "r²SCAN", "starting_structure": "a calculated one from the Materials Project"}, "ground_state": {"method": "r²SCAN", "program": "dft", "energy_above_hull_meV_per_atom": 0, "magnetic_order": "none"}, "notes_on_the_results": {"notes": ["As a check, a set that samples the zone more coarsely (2 special wavevectors, in supercells of up to 24 atoms) gives a mean coefficient of 9.1 × 10⁻⁶/K and a mean Grüneisen parameter of 1.19, both at 300 K. Along an axis the two sets' coefficients differ by up to 0.9 × 10⁻⁶/K. Both sets were chosen by the learned potentials PET-OMAD and PET-MAD, which give 11.8 and 14.0 × 10⁻⁶/K for the mean coefficient at 300 K, on structures that the potentials relaxed and DFT didn't.", "By 1000 K its length along an axis has changed by over 1.7%, beyond which this first-order theory isn't trusted. At face value, and if the crystal stays solid, its mean coefficients in 10⁻⁶/K are 13.8 at 1000 K, 14.1 at 1300 K and an average of 12.5 from 300 to 1000 K, none of which is counted as a result.", "In the coarser set of wavevectors, the Grüneisen parameters of the groups of modes differ by up to 0.07, and their mean frequencies by up to 4%.", "No mode at these wavevectors has a negative Grüneisen parameter.", "In DFT the crystal has no imaginary mode at the wavevectors that were calculated for these numbers, near the volume that zero-point motion gives it. It is stable throughout the zone in the learned potentials PET-OMAD, PET-MAD and PET-OMat, on structures that the potentials relaxed and DFT didn't.", "A separate calculation of its harmonic spectrum, by frozen waves, found no imaginary mode at its own wavevectors.", "The remaining notes are on the crystal's structure and ground state.", "At its size, the gap in r²SCAN is typically 20 to 40% too narrow, by our tests, and can be under half the real one."]}, "run_times": {"this_property": ["The learned potential PET-OMAD, relaxation, and quasi-harmonic phonons in supercells (6-atom unit cell): 93 s on 4 vCPUs (AMD EPYC).", "The learned potential PET-MAD, relaxation, and quasi-harmonic phonons in supercells (6-atom unit cell): 2.1 min on 4 vCPUs (AMD EPYC).", "The learned potential PET-OMat, relaxation, and quasi-harmonic phonons in supercells (6-atom unit cell): 94 s on 4 vCPUs (AMD EPYC).", "r²SCAN single point, 10 runs (6 atoms, 605 k-points): 4 to 6 s each on 4 vCPUs (Intel Xeon), summing to 51 s.", "r²SCAN single point, 88 runs (24 atoms): from 5 s (132 k-points) to 19 s (144 k-points) on 16 vCPUs, summing to 18 min.", "Together these used 5.1 vCPU-hours."]}}